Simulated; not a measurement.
{"formula": "Pb0.745Ca0.255S", "space_group": "Fm-3m", "property": "random alloy", "of": {"alloy": "Pb1-xCaxS", "x": 0.255}, "method": {"name": "r²SCAN+rVV10 on a special quasirandom cell of 110 atoms, at 0 K and without the entropy of mixing; the gap is HSE06's without spin–orbit coupling, self-consistent on one k-point, plus what a dense mesh adds in the end members, and with degenerate band edges averaged", "program": "The DFT code, and icet 4.0 for the arrangement", "known_error": "In our tests on 56 compounds of Tl, Pb or Bi, HSE06 without spin–orbit coupling missed the measured gap by 0.5 eV on average, and was usually too wide."}, "notes": ["That figure is of the gap at L, which is 0.80 eV in PbS and 7.44 in CaS.", "The distances are means over each shared site's 6 nearest atoms.", "The formation energy is relative to fcc Ca, fcc Pb and orthorhombic S₈.", "Our list of phases has no other structure of this formula, so none was compared."], "caution": "Some of these results are doubtful; see the notes after them.", "structure": {"cell": {"a": 5.884}, "sites": [[{"Pb": 0.745, "Ca": 0.255}, "4a", 0, 0, 0], ["S", "4b", 0.5, 0.5, 0.5]], "relaxed_in": "r²SCAN+rVV10", "starting_structure": "one between the relaxed PbS and CaS, both begun in the structure of PbS, which is a measured one from the Crystallography Open Database"}, "values": {"band_gap_eV": 1.68, "band_gap_with_spin_orbit_eV": 1.22, "gap_type": null, "bowing_at_this_x_eV": null, "end_members_gaps_in_this_structure_eV": {"PbS": 0.8, "CaS": 3.38}, "mixing_energy_meV_per_atom": 11.8, "interaction_parameter_eV_per_shared_site": 0.125, "formation_energy_eV_per_atom": -1.121, "density_g_per_cm3": 6.42, "volume_Å3_per_atom": 25.46, "volume_above_vegards_law_percent": 0.5, "mean_nearest_neighbour_distances_Å": {"Pb–S": 2.97, "Ca–S": 2.87}}, "ground_state": {"method": "r²SCAN+rVV10", "program": "dft", "energy_above_hull_meV_per_atom": 12}, "notes_on_the_results": {"notes": ["The gap lies 0.2 eV above the line between the end members', and may be too wide by about as much, since so small a cell lacks the larger clusters that would narrow it.", "The valence top has only 48% of its weight at L, unlike an end member's, so the gap counts as neither direct nor indirect. It may be narrower in a larger cell.", "The gap with spin–orbit coupling is HSE06's, less the 0.46 eV that the coupling takes from r²SCAN+rVV10's gap in this cell.", "The bowing has no value, since a band edge is unlike the end members'. Taken as they stand, the gaps would give 4.28 eV.", "The structure is the supercell's average, in PbS's symmetry, and the atoms lie up to 0.18 Å from its sites. A learned potential took the relaxation's first steps, and DFT finished it."]}, "run_times": {"this_property": ["r²SCAN+rVV10 single point, 7 runs (2 atoms): from 1 s (9×9×9 k-mesh) to 12 s (6×6×6 k-mesh, spin-polarised) on 4 vCPUs, summing to 31 s.", "r²SCAN+rVV10 relaxation, 5 runs (2 atoms): from 3 s (5×5×5 k-mesh, 2 steps) to 15 s (9×9×9 k-mesh, 4 steps) on 4 vCPUs (Intel Xeon), summing to 39 s.", "r²SCAN+rVV10 relaxation (110 atoms, 2×2×2 k-mesh, 4 steps): 12 min on 16 vCPUs (AMD EPYC).", "r²SCAN+rVV10 single point with band energies, 6 runs (2 atoms): from 1 s (6×6×6 k-mesh, bands at 52 k-points) to 2 s (55 k-points, bands at 3 k-points) on 4 vCPUs, summing to 11 s.", "r²SCAN+rVV10 single point with band energies (110 atoms, 1 k-point, bands at 4 k-points): 3.1 min on 16 vCPUs (AMD EPYC).", "r²SCAN+rVV10+SOC single point with band energies, 4 runs (2 atoms): from 5 s (55 k-points, bands at 3 k-points) to 18 s (6×6×6 k-mesh, with a search for the band edges over many further k-points) on 4 vCPUs, summing to 37 s.", "r²SCAN+rVV10+SOC single point with band energies (110 atoms, 1 k-point, bands at 1 k-point): 22 min on 32 vCPUs (AMD EPYC).", "The learned potential PET-MAD, first guess at the structure, which DFT may not use (2 atoms): 7 s on 4 vCPUs (AMD EPYC).", "The learned potential PET-MAD, relaxations of the shaken end members, with the choice of their supercell (110 atoms): 45 s on 4 vCPUs (AMD EPYC).", "HSE06 single point with band energies, 4 runs (2 atoms, bands at 3 k-points): from 7 s (55 k-points) to 26 s (7×7×7 k-mesh) on 16 vCPUs (AMD EPYC), summing to 52 s.", "icet and the learned potential PET-MAD, search for a special quasirandom structure, and its relaxation to start DFT from (110 atoms): 27 s on 4 vCPUs (Intel Xeon).", "HSE06 single point with unfolded bands (110 atoms, 1 k-point, bands at 1 k-point): 10 min on 32 vCPUs (AMD EPYC).", "Together these used 22 vCPU-hours.", "Of these, the runs added for a random alloy's supercell (methods run: r²SCAN+rVV10, a learned potential, HSE06, r²SCAN+rVV10+SOC) used 22 vCPU-hours.", "A calculation may also rest on runs that weren't added for it.", "Its runs, timed or not, include those on its pure end members."]}}